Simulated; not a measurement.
{"formula": "CsAuTe", "space_group": "Pmma", "property": "phonon spectrum", "method": {"name": "harmonic phonons by finite displacements in r²SCAN+rVV10", "program": "The DFT code for the forces and phonopy 4.13 for the interpolation, with our own scripts for the force constants and sums", "known_error": "In our tests of r²SCAN on insulators without moments, the highest optical frequency at Γ, without any longitudinal shift, was typically 1.3% from the measured one (91 crystals) and the entropy at 298 K 1.2% (62), with nine in ten within about 6 and 4%, but one soft polar mode was 30% too low."}, "notes": ["The force constants are from frozen waves at 8 distinct wavevectors, on a superlattice that is at least 10 Å across.", "The LO–TO splitting is from Born charges and ε∞ found by perturbation theory with r²SCAN.", "The optical frequencies at Γ are without the shift of the longitudinal modes.", "The sums over the modes are given whether or not the crystal survives to each temperature, and leave out anharmonicity and thermal expansion.", "An instability between the calculated wavevectors could be missed, as could a weak one to a uniform strain.", "The Debye temperature is that of a Debye spectrum with the same mean frequency, and can lie far from the usual one, which rests on the sound waves.", "The dispersion's lines are in the reciprocal axes of the conventional cell, and run from Γ up to the wave that doubles the primitive cell. A point with * is interpolated, which is least sure for the lowest branches, and can make a real mode imaginary. At ζ = 0 the longitudinal modes have their shift for that direction.", "Wavevectors q are in the reciprocal axes of the conventional cell.", "The values leave out spin–orbit coupling.", "The remaining notes are on the crystal's structure and ground state.", "The gap in r²SCAN+rVV10 is typically 20 to 30% too narrow, by our tests.", "With spin–orbit coupling a gap in r²SCAN+rVV10 is usually too narrow, so it needn't be nearer the real one than the gap without."], "caution": "The crystal's structure or ground state is in some doubt; see the notes after the results.", "values": {"has_imaginary_modes": false, "highest_frequency_cm-1": 205, "optical_frequencies_at_gamma_cm-1": [40, 45, 52, 54, 54, 55, 56, 61, 61, 67, 78, 120, 160, 167, 199], "highest_longitudinal_frequency_at_gamma_cm-1": 205, "frequencies_at_zone_boundary_cm-1": {"q = (0, 0, 1/2)": [21, 24, 24, 33, 46, 47, 51, 54, 58, 59, 66, 66, 71, 71, 119, 159, 168, 205], "q = (0, 1/2, 1/2)": [23, 24, 34, 38, 48, 54, 55, 55, 57, 58, 58, 66, 73, 76, 118, 159, 168, 203], "q = (0, 1/2, 0)": [25, 30, 35, 36, 42, 45, 46, 56, 56, 57, 63, 73, 78, 79, 119, 160, 167, 199], "q = (1/2, 0, 1/2)": [28, 28, 36, 36, 39, 39, 52, 52, 55, 55, 63, 63, 72, 72, 136, 136, 189, 189], "q = (1/2, 1/2, 1/2)": [28, 28, 30, 30, 40, 40, 42, 42, 62, 62, 66, 66, 71, 71, 136, 136, 188, 188], "q = (1/2, 1/2, 0)": [29, 29, 31, 31, 43, 43, 44, 44, 58, 58, 70, 70, 72, 72, 135, 135, 190, 190], "q = (1/2, 0, 0)": [32, 32, 35, 35, 41, 41, 51, 51, 61, 61, 62, 62, 66, 66, 135, 135, 192, 192]}, "dispersion_cm-1": {"(ζ, 0, 0)": {"ζ = 0": [0, 0, 0, 40, 45, 52, 54, 55, 56, 59, 61, 61, 67, 77, 120, 160, 172, 199], "ζ = 1/8*": [8, 9, 12, 41, 44, 50, 52, 55, 57, 59, 61, 62, 67, 76, 121, 156, 176, 199], "ζ = 1/4*": [17, 19, 24, 43, 44, 47, 49, 55, 55, 60, 61, 64, 66, 73, 123, 150, 181, 198], "ζ = 3/8*": [25, 27, 34, 39, 42, 44, 52, 52, 55, 61, 62, 65, 66, 68, 128, 142, 187, 195], "ζ = 1/2": [32, 32, 35, 35, 41, 41, 51, 51, 61, 61, 62, 62, 66, 66, 135, 135, 192, 192]}, "(0, ζ, 0)": {"ζ = 0": [0, 0, 0, 40, 45, 52, 54, 54, 55, 56, 61, 61, 68, 92, 120, 160, 167, 199], "ζ = 1/8*": [7, 10, 15, 40, 45, 48, 53, 53, 56, 57, 58, 65, 70, 91, 120, 160, 167, 199], "ζ = 1/4*": [15, 19, 28, 40, 45, 45, 51, 52, 56, 56, 60, 69, 73, 88, 119, 160, 167, 199], "ζ = 3/8*": [21, 27, 34, 38, 43, 45, 48, 54, 56, 56, 62, 72, 75, 83, 119, 160, 167, 199], "ζ = 1/2": [25, 30, 35, 36, 42, 45, 46, 56, 56, 57, 63, 73, 78, 79, 119, 160, 167, 199]}, "(0, 0, ζ)": {"ζ = 0": [0, 0, 0, 40, 52, 54, 54, 55, 56, 57, 61, 62, 67, 77, 120, 160, 167, 205], "ζ = 1/8*": [5, 8, 11, 38, 51, 51, 52, 56, 56, 58, 62, 62, 67, 77, 120, 160, 167, 205], "ζ = 1/4*": [11, 15, 22, 35, 49, 49, 51, 57, 58, 58, 63, 64, 69, 76, 119, 160, 168, 205], "ζ = 3/8*": [17, 20, 30, 30, 47, 47, 51, 55, 57, 59, 65, 65, 70, 73, 119, 159, 168, 205], "ζ = 1/2": [21, 24, 24, 33, 46, 47, 51, 54, 58, 59, 66, 66, 71, 71, 119, 159, 168, 205]}}, "density_of_states": {"bin_width_cm-1": 20, "percent_of_modes": [3, 21, 31, 23, 0, 1, 5, 5, 3, 6, 2]}, "mean_frequency_cm-1": 75, "mean_frequency_by_element_cm-1": {"Cs": 53, "Au": 71, "Te": 100}, "debye_temperature_of_the_mean_frequency_K": 143, "widest_gap_cm-1": 26, "branch_groups": [{"branches": 14, "range_cm-1": [0, 92], "kinetic_energy_percent": {"Cs": 43, "Au": 35, "Te": 22}}, {"branches": 2, "range_cm-1": [118, 160], "kinetic_energy_percent": {"Te": 93}}, {"branches": 2, "range_cm-1": [167, 205], "kinetic_energy_percent": {"Te": 50, "Au": 50}}], "zero_point_energy_meV_per_atom": 13.9, "vibrational_free_energy_meV_per_atom": {"50 K": 10, "100 K": -2, "200 K": -42, "298 K": -94, "600 K": -298, "1000 K": -629}, "vibrational_entropy_J_per_K_mol_atoms": {"50 K": 15.9, "100 K": 29.8, "200 K": 46.0, "298 K": 55.7, "600 K": 73.0, "1000 K": 85.7}, "isochoric_heat_capacity_J_per_K_mol_atoms": {"50 K": 17.5, "100 K": 22.1, "200 K": 24.1, "298 K": 24.6, "600 K": 24.8, "1000 K": 24.9}, "isochoric_specific_heat_at_298_K_J_per_g_K": 0.161, "mean_on_site_force_constant_N_per_m": {"Cs": 24, "Au": 95, "Te": 99}, "rms_displacement_along_one_axis_at_298_K_Å": {"Cs": 0.176, "Au": 0.163, "Te": 0.16}, "rms_displacement_along_one_axis_at_0_K_Å": {"Cs": 0.052, "Au": 0.044, "Te": 0.046}, "rms_displacement_by_axis_at_298_K_Å": {"Cs": {"a": 0.175, "b": 0.162, "c": 0.19}, "Au": {"a": 0.162, "b": 0.17, "c": 0.156}, "Te": {"a": 0.153, "b": 0.178, "c": 0.147}}}, "structure": {"cell": {"a": 6.051, "b": 5.32, "c": 7.247}, "sites": [["Cs", "2e", 0.25, 0, 0.2882], ["Au", "2b", 0, 0.5, 0], ["Te", "2f", 0.25, 0.5, 0.7054]], "relaxed_in": "r²SCAN+rVV10", "starting_structure": "a measured one from the Crystallography Open Database"}, "ground_state": {"method": "r²SCAN+rVV10", "program": "dft", "energy_above_hull_meV_per_atom": 0, "magnetic_order": "none"}, "notes_on_the_results": {"notes": ["The zone's boundary is listed only where a wave doubles the cell. The softest mode there has 53% of its kinetic energy on Au, 26% on Te and 21% on Cs, and moves the atoms mostly along a. Au moves furthest.", "The remaining notes are on the crystal's structure and ground state.", "Learned potentials relaxed some other structures of this formula and put them higher, and DFT didn't calculate them, so one may still be lower."]}, "run_times": {"this_property": ["r²SCAN+rVV10 single point, 9 runs (6 atoms, 128 k-points): 16 to 25 s each on 4 vCPUs (AMD EPYC), summing to 3.4 min.", "r²SCAN+rVV10 single point, 24 runs (12 atoms): from 13 s (64 k-points) to 19 s (4×4×4 k-mesh) on 16 vCPUs (AMD EPYC), summing to 6.4 min.", "r²SCAN DFPT permittivity and Born charges with their ground state (6 atoms, 96 k-points, further k-points of its own for the field's response): 34 s on 16 vCPUs (AMD EPYC).", "phonopy, phonon spectrum and thermal properties from given force constants (6 atoms): 2 s on 4 vCPUs (Intel Xeon).", "phonopy, phonon density of states from given force constants (6 atoms): 2 s on 4 vCPUs (Intel Xeon).", "phonopy, phonon dispersion from given force constants (6 atoms): 2 s on 4 vCPUs (Intel Xeon).", "Together these used 2.1 vCPU-hours."]}}